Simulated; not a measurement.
{"formula": "BaSrCa2Se4", "space_group": "P2/m", "property": "Bader charges", "method": {"name": "r²SCAN+rVV10, with Bader's analysis of the density", "program": "our DFT code", "known_error": "In our tests on over 100 crystals, our DFT code's and VASP's mean charges of an element differed by 0.01 e in the median, and by about 0.3 e at most, in perchlorates, where our DFT code's match a calculation with all the electrons."}, "notes": ["A Bader charge is not an oxidation state: in a salt it's usually smaller, and in an alloy it also counts how the atoms share the space.", "Our own script averages the atoms' charges, and gives any maximum of the density on a bond between two like atoms of a non-metal or metalloid to those atoms.", "The remaining notes are on the crystal's structure and ground state.", "The gap in r²SCAN+rVV10 is typically 20 to 30% too narrow, by our tests."], "values": {"mean_charges_e": {"Ba": 1.4, "Sr": 1.51, "Ca": 1.51, "Se": -1.48}, "mean_basin_volumes_Å3": {"Ba": 26.5, "Sr": 19.8, "Ca": 14.3, "Se": 40.1}}, "structure": {"cell": {"a": 7.554, "b": 4.358, "c": 7.575, "beta": 109.39}, "sites": [["Ba", "1a", 0, 0, 0], ["Sr", "1e", 0.5, 0.5, 0], ["Ca", "1f", 0, 0.5, 0.5], ["Ca", "1g", 0.5, 0, 0.5], ["Se", "2m", 0.2505, 0, 0.7324], ["Se", "2n", 0.264, 0.5, 0.2727]], "relaxed_in": "r²SCAN+rVV10", "starting_structure": "a calculated one from the Alexandria database"}, "ground_state": {"method": "r²SCAN+rVV10", "program": "our DFT code", "energy_above_hull_meV_per_atom": 34, "magnetic_order": "none"}, "run_times": {"this_property": ["Our DFT code, r²SCAN+rVV10 single point with Bader charges (8 atoms, 168 k-points): 18 s on 4 vCPUs (AMD EPYC)."]}}